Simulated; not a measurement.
{"formula": "Tl3Ce2BiSe6", "space_group": "C2/m", "property": "effective masses", "method": {"name": "r²SCAN+rVV10 without spin–orbit coupling or phonons, as the bare bands' conductivity masses, averaged over each edge's carriers at 300 K", "program": "The DFT code and BoltzTraP2 26.3.1", "known_error": "We have no test on magnets or on bands as narrow as its holes', whose masses depend strongly on the functional, and whose real carriers often hop as small polarons."}, "notes": ["A carrier's mass is the harmonic mean over directions.", "The distance to the next band is the least at one k-point, among the states within 0.1 eV of the edge.", "The moments are held in their order, which a real crystal may have lost at 300 K. Another order, even of nearly the same energy, can halve or double a heavy mass.", "Values are capped at 50 mₑ. A heavier mass is only rough, and the interpolation's noise can make it far too light.", "Coordinates of k are in the reciprocal axes of the conventional cell.", "The remaining notes are on the crystal's structure and ground state.", "r²SCAN leaves the 4f electron of trivalent Ce at the Fermi level, which can make an insulator a metal. A partly filled 4f shell has several states in r²SCAN, and a calculation can end in one that is up to 0.1 eV per atom above the lowest.", "The ground state's two gaps alone don't show whether spin–orbit coupling has inverted the bands.", "Beside the open 4f shell of trivalent Ce, Eu or Yb, the gap in r²SCAN+rVV10 usually opens at the 4f levels, and was 4 to 8 times too narrow in our tests on five oxides.", "With spin–orbit coupling a gap in r²SCAN+rVV10 is usually too narrow, unless the bands are inverted, so it needn't be nearer the real one than the gap without.", "r²SCAN+rVV10 can choose the wrong magnetic order, or give one to a crystal that really has none."], "caution": "Some of these results are doubtful; see the notes after them.", "structure": {"cell": {"a": 7.458, "b": 12.921, "c": 7.995, "beta": 108.11}, "sites": [["Tl", "2a", 0, 0, 0], ["Tl", "4g", 0, 0.3315, 0], ["Ce", "4h", 0, 0.1664, 0.5], ["Bi", "2d", 0, 0.5, 0.5], ["Se", "4i", 0.2407, 0, 0.7167], ["Se", "8j", 0.2369, 0.3343, 0.7138]], "relaxed_in": "r²SCAN+rVV10", "starting_structure": "a calculated one from the Alexandria database"}, "values": {"electron_mass_mₑ": 0.29, "electron_masses_by_direction_mₑ": {"along [10−1]": 0.15, "at 5° from [101]": 0.5, "along b": 0.63}, "electron_density_of_states_mass_mₑ": 0.34, "effective_density_of_conduction_states_at_300_K_per_cm3": 5e+18, "conduction_bottom_at": "zone-boundary point k = (0, 1, 0)", "distance_to_the_next_conduction_band_of_its_spin_eV": 0.43, "hole_mass_mₑ": "over 50", "hole_masses_by_direction_mₑ": {"at 4° from [101]": "over 50", "along b": "over 50", "along [10−1]": "over 50"}, "hole_density_of_states_mass_mₑ": 33, "effective_density_of_valence_states_at_300_K_per_cm3": 4.8e+21, "valence_top_at": "zone-boundary point k = (0, 1, 0.5)", "distance_to_the_next_valence_band_of_its_spin_eV": 0.65}, "ground_state": {"method": "r²SCAN+rVV10", "program": "dft", "energy_above_hull_meV_per_atom": 3, "magnetic_order": "antiferromagnetic", "kind_of_order_is_decided_in_this_method": false}, "notes_on_the_results": {"notes": ["Spin–orbit coupling, which is left out, takes much of r²SCAN+rVV10's gap, so the real masses may be far from these, and even several times lighter.", "The valence band comes within 0.02 eV of its top at the zone-boundary point k = (0, 1, 0) too.", "Holes, whose edge lies at the zone-boundary point k = (0, 1, 0.5): 2000 mₑ at 4° from [101], 3600 along b and 4600 along [10−1], with a harmonic mean of 3000. Their band comes within 0.02 eV of that edge at the zone-boundary point k = (0, 1, 0), where the gap counts as direct. Their density-of-states mass, with all bands and valleys, is 33.3 mₑ. At the edge's own wavevector, the next band of its spin lies 1.42 eV lower. Among the states within 0.1 eV of the edge, that vertical distance falls to about 0.65 eV.", "HSE06 puts the valence top at zone-boundary point k = (0, 0, 0.5), so the holes' masses may differ from these.", "The gap of these bands, 0.52 eV, is well under HSE06's, 1.39, so a light band's mass is probably too light.", "The conduction band may be cerium's 4f, which r²SCAN misplaces.", "The remaining notes are on the crystal's structure and ground state.", "The magnetic order is undecided, since the lowest states are too close to rank with confidence.", "The gap depends on the order: in r²SCAN+rVV10 and on the same k-points, another state, with a net moment of 2.0 μB per formula unit, has a gap that is 0.08 eV narrower."]}, "run_times": {"this_property": ["r²SCAN+rVV10 single point with band energies, 6 runs (12 atoms, 108 k-points, spin-polarised): from 3.2 min (bands at 53 k-points) to 8.4 min (bands at 320 k-points) on 16 vCPUs (Intel Xeon), summing to 35 min.", "BoltzTraP2, band interpolation and Boltzmann transport (12 atoms, 6 bands, 626 irreducible k-points): 21 s on 4 vCPUs (AMD EPYC).", "Together these used 9.4 vCPU-hours."]}}